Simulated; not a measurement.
{"formula": "LaRuRh2Ga4", "space_group": "R-3m", "property": "relaxed structure and formation energy", "method": {"name": "r²SCAN", "program": "dft", "known_error": "On alloys and other crystals with few anions or none in our tests, it missed measured formation enthalpies by 0.05 eV per atom and volumes by 1.5% on average. Its competing phases and elements may have used any of our builds. Put on one zero, their energies agreed within 0.13 meV per atom in nine of ten, but about one magnetic run in fifty ended in another state."}, "notes": ["A learned potential took the relaxation's first steps, and DFT finished it. No distortion of lower symmetry was looked for, except any that an order of spins or orbitals brings, so the crystal may be unstable against one.", "The hull is built from a list of measured and predicted phases of these elements, in the same method. Most of those were relaxed by a learned potential and then loosely by DFT, which in a few left the potential's cell as it was.", "In our tests the cohesive energies of 22 transition metals missed by 0.4 eV per atom on average, and a compound carries its elements' errors in proportion.", "The states at the Fermi level are averaged over about 0.1 eV.", "A label such as Ga1 counts that element's sites, in the structure's order.", "The formation energy is relative to double hcp La, hcp Ru, fcc Rh and α-Ga.", "Our list of phases has no other structure of this formula, so none was compared."], "structure": {"cell": {"a": 4.216, "c": 26.957}, "sites": [["La", "3a", 0, 0, 0], ["Ru", "3b", 0, 0, 0.5], ["Rh", "6c", 0, 0, 0.2332], ["Ga", "6c", 0, 0, 0.1339], ["Ga", "6c", 0, 0, 0.4066]], "relaxed_in": "r²SCAN", "before_relaxation": {"source": "a calculated one from the Alexandria database", "space_group": "R-3m", "cell": {"a": 4.262, "c": 26.856}, "sites": [["La", "3a", 0, 0, 0], ["Ru", "3b", 0, 0, 0.5], ["Rh", "6c", 0, 0, 0.234], ["Ga", "6c", 0, 0, 0.1333], ["Ga", "6c", 0, 0, 0.4049]]}}, "values": {"formation_energy_eV_per_atom": -0.674, "energy_above_hull_meV_per_atom": 54, "cohesive_energy_eV_per_atom": 4.73, "band_gap_eV": 0.0, "states_at_fermi_level_per_eV_per_atom": 0.37, "unenhanced_sommerfeld_coefficient_mJ_per_K2_per_mol_of_atoms": 0.86, "density_g_per_cm3": 8.7, "volume_Å3_per_atom": 17.29, "magnetic_order": "none", "dimensions_of_bonding": 3, "is_polar": false, "nearest_neighbours_Å": {"Ru–Ga": 2.52, "Rh–Ga": 2.54, "La–Ga": 3.14}, "neighbours": {"La": "6 Ga at 3.14 Å and 6 Rh at 3.64 Å [2 more Ga at 3.61 Å]", "Ru": "8 Ga (2 at 2.52 and 6 at 2.59 Å) and 6 Rh at 3.02 Å", "Rh": "7 Ga (3 at 2.54, 3 at 2.60 and 1 at 2.68 Å), 3 Ru at 3.02 Å and 3 La at 3.64 Å", "Ga1": "3 Ru at 2.59 Å, 4 Rh (3 at 2.60 and 1 at 2.68 Å) and 6 Ga (3 at 2.93 and 3 at 3.01 Å)", "Ga2": "1 Ru at 2.52 Å, 3 Rh at 2.54 Å, 3 Ga at 2.93 Å and 3 La at 3.14 Å"}, "lowest_mixture_of_other_formulas": [{"formula": "La2Rh3Ga5", "space_group": "Ibam", "share_of_atoms": 0.5, "formation_energy_eV_per_atom": -0.862, "structure_is_from": "Alexandria"}, {"formula": "RuRhGa2", "space_group": "Fm-3m", "share_of_atoms": 0.3, "formation_energy_eV_per_atom": -0.578, "structure_is_from": "the Materials Project"}, {"formula": "LaRuRhGa2", "space_group": "I-4m2", "share_of_atoms": 0.125, "formation_energy_eV_per_atom": -0.723, "structure_is_from": "Alexandria"}, {"formula": "RuGa2", "space_group": "Fddd", "share_of_atoms": 0.075, "formation_energy_eV_per_atom": -0.439, "structure_is_from": "the Materials Project"}], "energy_above_that_mixture_meV_per_atom": 54}, "notes_on_the_results": {"notes": ["No lower state came from starting with parallel or opposed spins."]}, "run_times": {"relaxation_and_ground_state": ["The learned potential PET-MAD, first guess at the structure, which DFT may not use (8 atoms): 11 s on 4 vCPUs (AMD EPYC).", "r²SCAN single point, 7 runs (8 atoms): from 8 s (392 k-points, light settings) to 16 s (338 k-points, spin-polarised, light settings) on 4 vCPUs (AMD EPYC), summing to 86 s.", "r²SCAN single point, 3 runs (16 atoms, spin-polarised, light settings): from 10 s (169 k-points) to 24 s (196 k-points) on 16 vCPUs (AMD EPYC), summing to 52 s.", "r²SCAN relaxation (8 atoms, 338 k-points, 5 steps): 9 s on 16 vCPUs (AMD EPYC).", "r²SCAN single point with band energies (8 atoms, 392 k-points, bands at 180 k-points): 9 s on 16 vCPUs (AMD EPYC).", "Together these used 25 vCPU-minutes."]}}